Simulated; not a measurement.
{"formula": "MgC2O4", "space_group": "P2_1/c", "property": "effective masses", "method": {"name": "r²SCAN without spin–orbit coupling or phonons, as the bare bands' conductivity masses, averaged over each edge's carriers at 300 K", "program": "The DFT code and BoltzTraP2 26.3.1", "known_error": "In our tests against HSE06 with spin–orbit coupling, r²SCAN's mean masses were 8% off for the electrons of 12 semiconductors and 13% off for the holes of nine, which were mostly too light."}, "notes": ["A carrier's mass is the harmonic mean over directions.", "The distance to the next band is the least at one k-point, among the states within 0.1 eV of the edge.", "Coordinates of k are in the reciprocal axes of the conventional cell.", "The remaining notes are on the crystal's structure and ground state.", "The gap in r²SCAN is typically 20 to 30% too narrow, by our tests."], "values": {"electron_mass_mₑ": 2.7, "electron_masses_by_direction_mₑ": {"at 5° from c": 1.4, "along b": 2.9, "at 5° from the normal to the bc plane": 15}, "electron_density_of_states_mass_mₑ": 3.4, "effective_density_of_conduction_states_at_300_K_per_cm3": 1.6e+20, "conduction_bottom_at": "zone-boundary point k = (0.5, 0, 0)", "distance_to_the_next_conduction_band_eV": 0.58, "hole_mass_mₑ": 2.3, "hole_masses_by_direction_mₑ": {"at 12° from the normal to the bc plane": 1.8, "along b": 2.4, "at 12° from c": 3.2}, "hole_density_of_states_mass_mₑ": 2.3, "effective_density_of_valence_states_at_300_K_per_cm3": 8.7e+19, "valence_top_at": "zone-boundary point k = (0.5, 0, 0)", "distance_to_the_next_valence_band_eV": 0.73}, "structure": {"cell": {"a": 5.379, "b": 5.023, "c": 6.034, "beta": 119.96}, "sites": [["Mg", "2a", 0, 0, 0], ["C", "4e", 0.4555, 0.1217, 0.9104], ["O", "4e", 0.2009, 0.2058, 0.8196], ["O", "4e", 0.3573, 0.7178, 0.6304]], "relaxed_in": "r²SCAN", "starting_structure": "a calculated one from the Alexandria database"}, "ground_state": {"method": "r²SCAN", "program": "dft", "energy_above_hull_meV_per_atom": 95, "magnetic_order": "none"}, "run_times": {"this_property": ["r²SCAN single point with band energies, 5 runs (14 atoms, 72 k-points): from 4 s (bands at 108 k-points) to 11 s (bands at 278 k-points) on 16 vCPUs (AMD EPYC), summing to 37 s.", "BoltzTraP2, band interpolation and Boltzmann transport (14 atoms, 4 bands, 556 irreducible k-points): 9 s on 4 vCPUs (AMD EPYC).", "Together these used 10 vCPU-minutes."]}}